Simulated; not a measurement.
{"formula": "W3MoSe8", "space_group": "P-6m2", "property": "Bader charges", "method": {"name": "r²SCAN+rVV10, with Bader's analysis of the density", "program": "our DFT code", "known_error": "In our tests on over 100 crystals, our DFT code's and VASP's mean charges of an element differed by 0.01 e in the median, and by about 0.3 e at most, in perchlorates, where our DFT code's match a calculation with all the electrons."}, "notes": ["Sites are numbered by element in the order of the structure's list, and are given only where an element's atoms differ by 0.05 e or more.", "A Bader charge is not an oxidation state: in a salt it's usually smaller, and in an alloy it also counts how the atoms share the space.", "Our own script averages the atoms' charges, and gives any maximum of the density on a bond between two like atoms of a non-metal or metalloid to those atoms.", "The values leave out spin–orbit coupling."], "caution": "The crystal's structure or ground state is in some doubt; see the notes after the results.", "values": {"mean_charges_e": {"W": 1.17, "Mo": 1.06, "Se": -0.57}, "charges_of_unlike_sites_e": {"Se1": -0.59, "Se2": -0.58, "Se3": -0.59, "Se4": -0.53}, "mean_basin_volumes_Å3": {"W": 14.2, "Mo": 13.8, "Se": 23.9}}, "structure": {"cell": {"a": 3.301, "c": 26.27}, "sites": [["W", "1a", 0, 0, 0], ["W", "2h", "1/3", "2/3", 0.2502], ["Mo", "1b", 0, 0, 0.5], ["Se", "2g", 0, 0, 0.1868], ["Se", "2g", 0, 0, 0.3136], ["Se", "2h", "1/3", "2/3", 0.0634], ["Se", "2h", "1/3", "2/3", 0.4369]], "relaxed_in": "r²SCAN+rVV10", "starting_structure": "a calculated one from the Alexandria database"}, "ground_state": {"method": "r²SCAN+rVV10", "program": "our DFT code", "energy_above_hull_meV_per_atom": 1, "magnetic_order": "none"}, "notes_on_the_results": {"notes": ["The remaining notes are on the crystal's structure and ground state.", "The crystal's relaxation began in space group P3m1 with 12 atoms in the primitive cell, and ended within 0.03 Å of the higher symmetry of space group P-6m2.", "At its size, the gap in r²SCAN+rVV10 is typically 20 to 40% too narrow, by our tests, and can be under half the real one."]}, "run_times": {"this_property": ["Our DFT code, r²SCAN+rVV10 single point with Bader charges (12 atoms, 242 k-points): 38 s on 4 vCPUs (AMD EPYC)."]}}